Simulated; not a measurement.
{"formula": "CuInF5", "space_group": "C2/c", "property": "lattice thermal conductivity", "of": {"temperature_K": 600}, "method": {"name": "the phonons' Boltzmann equation by relaxation times, with three-phonon and isotope scattering but none by spins, and wave-like tunnelling between branches, on forces from r²SCAN", "program": "The DFT code and phono3py 4.13, with our own scripts for the force constants", "known_error": "In our tests near 300 K, some in PBEsol, crystals that were too anharmonic for this method or had imaginary modes came out at 0.3 to 4 times the measured value."}, "notes": ["The crystal is taken as perfectly ordered, and any mixing of its elements on one kind of site, as in a solid solution, would usually lower the conductivity, and greatly if their masses differ widely.", "The forces are those of the antiferromagnetic state that was calculated, at 0 K. Heat that the spins carry is left out, and so is their scattering of phonons. That scattering would lower the lattice's part, above all where the spins are disordered. In our test at 300 K, MnF₂, MnO and MnTe, and NiO and Fe₂O₃ with a U, came out at 0.7 to 1.4 times their measured conductivities, but Cr₂O₃ at 3.4 times.", "An element's sites are numbered in the order in which the structure lists them.", "Wavevectors q are in the reciprocal axes of the conventional cell.", "The remaining notes are on the crystal's structure and ground state.", "r²SCAN can choose the wrong magnetic order, or give one to a crystal that really has none."], "caution": "Some of these results are doubtful; see the notes after them.", "values": {"conductivity_W_per_m_K": null}, "structure": {"cell": {"a": 8.337, "b": 6.993, "c": 6.89, "beta": 111.5}, "sites": [["Cu", "4a", 0, 0, 0], ["In", "4e", 0, 0.4427, 0.25], ["F", "4e", 0, 0.1229, 0.25], ["F", "8f", 0.0209, 0.3291, 0.9631], ["F", "8f", 0.2352, 0.0571, 0.6347]], "relaxed_in": "r²SCAN", "starting_structure": "a calculated one from the Alexandria database"}, "ground_state": {"method": "r²SCAN", "program": "dft", "energy_above_hull_meV_per_atom": 33, "magnetic_order": "antiferromagnetic"}, "notes_on_the_results": {"notes": ["The conductivity isn't settled, since the fitted force constants give imaginary phonons, among them one of 13i cm⁻¹ at q = (1/2, 1/2, 0) (in the Brillouin zone of C2/c), with 99% of its kinetic energy on F (57% on F3 and 25% on F1), so the crystal may be unstable at 0 K in this method, though the error from the fit or the k-points can be as large in a soft mode.", "With the imaginary modes simply left out, phono3py gives 1.3 W/(m K) at 600 K, as a mean over directions, with principal values from 0.88 to 1.6. That is by relaxation times and tunnelling, and without four-phonon scattering. It may be far off, and counts as no value. In our test in DFT, five real crystals with modes of up to 110i cm⁻¹ came out at 0.3 to 1.9 times their measured conductivities.", "In its harmonic spectrum, by frozen waves, a mode at Γ or on the zone's boundary is too soft, beside the calculation's noise, to be sure of its frequency or that it's real.", "The remaining notes are on the crystal's structure and ground state.", "Without a U, the gap in r²SCAN of a compound with moments on an open d shell can be several times too narrow."]}, "run_times": {"this_property": ["Drawing of randomly displaced supercells: 3 s on 4 vCPUs (AMD EPYC).", "r²SCAN single point, 54 runs (spin-polarised): from 27 s (84 atoms, 2×2×2 k-mesh) to 2.6 min (140 atoms, 12 k-points) on 16 vCPUs (AMD EPYC), summing to 57 min.", "PBEsol+U single point, 2 runs (28 atoms, 24 k-points, spin-polarised): 15 to 16 s each on 4 vCPUs (AMD EPYC).", "PBEsol+U single point (28 atoms, 120 k-points, spin-polarised): 21 s on 16 vCPUs (AMD EPYC).", "PBEsol+U search for the lowest filling of the orbitals (28 atoms, 12 k-points, spin-polarised, light settings): 30 s on 4 vCPUs (AMD EPYC).", "PBEsol+U relaxation (28 atoms, 24 k-points, spin-polarised, 6 steps): 17 s on 16 vCPUs (AMD EPYC).", "PBEsol+U single point with band energies, 4 runs (28 atoms, 120 k-points, spin-polarised): from 19 s (bands at 10 k-points) to 39 s (bands at 85 k-points) on 16 vCPUs (AMD EPYC), summing to 1.9 min.", "PBEsol+U DFPT permittivity and Born charges with their ground state (28 atoms, 24 k-points, further k-points of its own for the field's response, spin-polarised): 38 s on 16 vCPUs (AMD EPYC).", "phono3py, harmonic phonons, after a fit of force constants to given forces (14 atoms, 490 q-points): 83 s on 16 vCPUs (AMD EPYC).", "phono3py, phonon Boltzmann transport by relaxation times with three-phonon scattering, after a fit of force constants to given forces (14 atoms, 490 q-points): 3.6 min on 16 vCPUs (AMD EPYC).", "Together these used 17 vCPU-hours."]}}